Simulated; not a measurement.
{"material": "amorphous SiO₂/largely crystalline HfO₂ with an oxide layer of Hg, at 10.9×10¹⁴ cations/cm²", "family": "thinner and thicker dipole layers between amorphous silica and largely crystalline hafnia", "design": {"dopant": "Hg", "codopant": null, "share": 50, "cations": 12}, "added_cations_1e14_per_cm2": {"Hg": 10.88}, "method": "Learned potentials made this structure. NEP89 quenched the two films, and PET-MAD relaxed them, and then, with every mass set to 25 u, melted the middle of the stack at 5000 K, held it at 3200 K for 4.5 ps, cooled it to 1400 K in 9 ps and then to 100 K, and relaxed it. r²SCAN at 500 eV (PAW, Γ point, dipole correction) then relaxed it for up to 12 steps, towards 0.12 eV/Å. Atoms tagged 0 stayed where the potentials put them, and those tagged 2 moved as one body. The undoped stacks' and crystalline oxides' values were calculated beforehand in the DFT code, with the same PAW files. A threshold shift is the vacuum step of a blank, which is the same stack with a layer of HfO₂, less this stack's. The blank's layer has as many cations as this one. What HSE06 adds to the blank is taken from a blank with eight. No cell was tested for whether bonds still join the silica to the hafnia.", "check_against_measurements": "At this dose the method failed its check. With La, Al and Y, mean shifts from the blank were 0.37 V off, where predicting no shift gives 0.29, though the three came out in the measured order. From the stack with no layer, which wasn't the check's zero, they were 0.20 V off. The measured values were interpolated or scaled from other doses, and the other elements and quantities are unchecked at this one. No measured shift was compared for Hg.", "limits": "There is no silicon channel, gate metal or fixed charge, and the layer was put at the interface by hand. The potentials have no explicit long-range electrostatics. PET-MAD's energies favour large dipoles more than r²SCAN's do, so it probably exaggerates differences between layers. The slab's free faces can set its gap. The melt's height is fixed by an assumed volume for each oxide, which the added thickness mostly repeats.", "note": "This is one small glass. Its step scatters from glass to glass by 0.6 to 1.2 V, depending on the layer, so only the mean of many is a prediction. A state's shares are as the DFT code divides it among the atoms, and another division would give other shares.", "zero_of_the_shifts": "The blank only adds HfO₂ to HfO₂, which should shift nothing, yet its vacuum step lies 0.41 ± 0.05 V from that of the stack with no layer, for an unknown cause. So the zero of these shifts is unsure by about that much, and those from the blank were mostly more negative than the measured ones.", "r2SCAN": {"vacuum_step_hafnia_less_silica_eV": -0.117, "slab_gap_eV": 0.637, "highest_filled_state_shares": {"Si": 0.0, "O": 0.95, "Hf": 0.04, "Hg": 0.01}, "lowest_empty_state_shares": {"Si": 0.01, "O": 0.44, "Hf": 0.01, "Hg": 0.54}, "threshold_shift_V": -1.608, "largest_force_left_eV_per_angstrom": 1.047, "dopants": {"Hg": {"effective_coordination_number": 2.8, "oxygen_bond_angstrom": 2.132, "share_of_its_oxygens_on_Si": 0.4, "share_of_its_oxygens_on_Hf": 0.56}}, "Si_O_Si_bridges": 43, "oxygens_on_one_Si": 10, "O_O_bonds": 0}, "structure_from_the_learned_potentials": {"cell_angstrom": [10.5, 10.5, 30.0], "elements": "Si Si O O O O Si Si O Si Si Si O O Si O O O O O Si Si Si O Si Si O O Si Si O Si O O O O O Si Si O O O O O O O O O O O Si O Si O O O Si O O O Si O O O O O O O O Si Si O O O O O O O O Hf Hf O Hf Hf O O Hf O O Hf Hf O O O Hf O O O O O O O Hf O O Hf Hf Hf Hf O O Hf Hf O O O Hf Hf O O O O O O Hf O O Hf Hf O O O O Hf O O Hf O O O Hf O Hf O O O Hg O O O O O O O O Hg Hg Hg Hg Hg Hg Hg Hg Hg Hg O Hg O", "tags": "010100010111011111010101011000001110111100011011101101011010000110011010122222112222222112211212121211111112222112212221112122121212211111221111111111111111111111111111", "positions_angstrom": [[0.085, 1.847, 6.115], [1.017, 8.142, 9.132], [5.733, 1.923, 8.778], [0.536, 1.262, 10.946], [9.48, 2.924, 5.484], [9.494, 8.159, 6.055], [8.336, 3.964, 6.111], [0.18, 10.227, 11.349], [6.788, 7.422, 5.826], [3.254, 3.91, 11.154], [6.801, 2.114, 10.018], [5.519, 2.251, 12.652], [6.843, 3.628, 5.536], [4.82, 7.57, 12.089], [4.914, 8.712, 10.89], [6.921, 5.217, 14.998], [7.59, 8.952, 13.018], [0.62, 9.916, 12.861], [8.656, 5.58, 6.007], [6.397, 9.379, 10.778], [0.212, 9.227, 6.406], [0.309, 2.865, 10.998], [4.4, 2.756, 8.383], [8.936, 3.434, 14.822], [8.275, 7.118, 6.487], [8.862, 6.866, 9.503], [0.941, 9.083, 10.452], [4.267, 8.167, 5.044], [3.259, 9.254, 5.794], [3.869, 7.798, 8.163], [1.657, 8.867, 5.683], [5.261, 3.991, 5.798], [6.656, 2.972, 13.521], [8.618, 5.403, 10.107], [2.202, 7.453, 12.891], [4.216, 2.88, 5.172], [3.759, 9.794, 11.189], [4.924, 0.973, 15.38], [8.296, 4.362, 11.284], [3.625, 3.427, 9.637], [1.594, 2.156, 5.566], [10.28, 0.24, 5.919], [2.362, 7.375, 8.59], [4.766, 7.96, 9.467], [1.897, 7.921, 15.583], [8.092, 7.309, 8.108], [8.277, 1.737, 9.393], [4.316, 3.177, 12.123], [7.016, 3.623, 10.594], [3.715, 9.208, 7.365], [7.713, 4.071, 14.084], [8.395, 7.775, 10.732], [5.203, 6.975, 5.723], [7.886, 5.034, 12.704], [8.313, 3.641, 7.692], [5.437, 7.829, 19.239], [7.849, 9.116, 11.428], [0.012, 2.103, 7.717], [10.45, 6.94, 9.254], [4.516, 6.73, 7.163], [3.172, 1.799, 5.843], [5.078, 5.465, 5.098], [3.427, 1.845, 7.454], [1.713, 3.495, 11.48], [10.342, 3.498, 9.58], [3.462, 0.288, 5.287], [4.916, 3.97, 7.41], [4.244, 2.031, 16.346], [6.202, 1.438, 11.392], [9.313, 2.744, 8.585], [3.574, 6.596, 12.658], [0.502, 9.185, 8.025], [10.103, 9.62, 15.45], [4.31, 4.239, 23.143], [1.834, 2.483, 24.901], [4.643, 5.988, 24.955], [9.893, 2.481, 24.955], [1.834, 5.986, 24.902], [8.225, 4.198, 19.319], [9.508, 5.874, 19.585], [3.2, 9.485, 23.428], [7.083, 9.487, 24.9], [5.788, 7.734, 24.529], [0.536, 4.231, 24.53], [4.31, 0.736, 23.144], [1.783, 7.736, 22.942], [0.536, 7.732, 24.529], [0.437, 2.453, 20.991], [8.195, 2.451, 21.263], [0.539, 0.732, 24.531], [8.451, 9.484, 23.428], [0.212, 7.854, 19.22], [5.666, 5.911, 20.87], [9.563, 0.733, 23.143], [0.64, 8.25, 14.052], [7.033, 7.732, 22.942], [4.165, 6.268, 17.226], [1.834, 9.484, 24.901], [6.503, 0.802, 15.71], [7.084, 5.987, 24.902], [8.189, 5.997, 21.257], [0.453, 6.029, 21.03], [6.783, 4.162, 20.713], [7.042, 8.45, 16.022], [9.985, 2.545, 17.465], [1.588, 7.714, 20.87], [1.694, 4.187, 20.786], [3.199, 5.988, 23.428], [5.786, 0.734, 24.53], [4.642, 9.484, 24.955], [7.081, 2.484, 24.9], [4.208, 9.447, 19.769], [9.497, 9.529, 19.824], [9.894, 5.982, 24.953], [1.783, 4.235, 22.945], [5.589, 0.341, 18.992], [8.45, 2.482, 23.429], [8.45, 5.983, 23.428], [4.64, 2.488, 24.956], [8.194, 9.493, 21.343], [2.872, 2.48, 21.336], [5.597, 4.465, 18.778], [9.56, 4.23, 23.144], [8.219, 0.664, 19.305], [3.2, 2.487, 23.428], [7.033, 0.734, 22.944], [0.45, 9.461, 21.199], [5.785, 4.236, 24.531], [9.57, 2.487, 19.498], [7.03, 4.236, 22.945], [5.681, 9.51, 21.168], [1.783, 0.737, 22.943], [9.561, 7.734, 23.141], [6.801, 7.696, 20.804], [8.223, 7.824, 19.358], [2.983, 6.044, 21.251], [6.792, 0.796, 20.774], [2.983, 0.525, 19.286], [4.312, 7.736, 23.141], [9.893, 9.482, 24.955], [1.651, 0.787, 20.799], [0.206, 0.612, 19.281], [4.19, 6.034, 19.384], [2.955, 9.452, 21.352], [9.478, 3.345, 11.827], [5.705, 2.472, 20.655], [6.196, 4.811, 16.885], [4.106, 9.968, 15.298], [9.665, 7.097, 14.159], [3.363, 5.491, 11.452], [9.038, 10.189, 11.208], [2.983, 4.383, 19.247], [0.223, 4.243, 19.345], [4.805, 1.28, 13.739], [4.102, 5.998, 14.06], [10.235, 0.867, 16.479], [3.458, 9.797, 13.235], [8.117, 10.314, 14.766], [0.195, 4.225, 16.005], [7.247, 7.06, 13.832], [1.089, 7.804, 17.385], [8.475, 7.175, 16.655], [6.568, 9.728, 17.589], [4.15, 2.431, 18.636], [2.536, 5.146, 15.324], [9.78, 5.938, 17.491], [4.253, 8.035, 16.235], [2.91, 7.808, 19.296]]}, "structure_after_r2SCAN": {"cell_angstrom": [10.5, 10.5, 30.0], "elements": "Si Si O O O O Si Si O Si Si Si O O Si O O O O O Si Si Si O Si Si O O Si Si O Si O O O O O Si Si O O O O O O O O O O O Si O Si O O O Si O O O Si O O O O O O O O Si Si O O O O O O O O Hf Hf O Hf Hf O O Hf O O Hf Hf O O O Hf O O O O O O O Hf O O Hf Hf Hf Hf O O Hf Hf O O O Hf Hf O O O O O O Hf O O Hf Hf O O O O Hf O O Hf O O O Hf O Hf O O O Hg O O O O O O O O Hg Hg Hg Hg Hg Hg Hg Hg Hg Hg O Hg O", "tags": "010100010111011111010101011000001110111100011011101101011010000110011010122222112222222112211212121211111112222112212221112122121212211111221111111111111111111111111111", "positions_angstrom": [[0.085, 1.847, 6.115], [1.031, 8.146, 9.128], [5.733, 1.923, 8.778], [0.504, 1.203, 11.016], [9.48, 2.924, 5.484], [9.494, 8.159, 6.055], [8.336, 3.964, 6.111], [0.145, 10.146, 11.305], [6.788, 7.422, 5.826], [3.235, 3.805, 11.146], [6.805, 2.134, 10.005], [5.634, 2.299, 12.623], [6.843, 3.628, 5.536], [4.878, 7.341, 12.097], [4.932, 8.574, 11.002], [7.143, 5.305, 14.955], [7.802, 8.994, 13.026], [0.357, 9.753, 12.848], [8.656, 5.58, 6.007], [6.398, 9.262, 10.878], [0.212, 9.227, 6.406], [0.294, 2.802, 11.019], [4.4, 2.756, 8.383], [9.126, 3.606, 14.679], [8.275, 7.118, 6.487], [8.861, 6.83, 9.485], [1.054, 9.093, 10.444], [4.267, 8.167, 5.044], [3.259, 9.254, 5.794], [3.869, 7.798, 8.163], [1.657, 8.867, 5.683], [5.261, 3.991, 5.798], [6.784, 3.131, 13.392], [8.653, 5.312, 9.95], [2.266, 7.325, 12.858], [4.216, 2.88, 5.172], [3.86, 9.665, 11.547], [5.57, 1.175, 15.437], [8.314, 4.377, 11.206], [3.572, 3.358, 9.62], [1.594, 2.156, 5.566], [10.28, 0.24, 5.919], [2.362, 7.375, 8.59], [4.691, 7.995, 9.517], [2.485, 7.991, 15.501], [8.092, 7.309, 8.108], [8.28, 1.759, 9.401], [4.332, 3.072, 12.082], [6.983, 3.648, 10.603], [3.715, 9.208, 7.365], [7.843, 4.198, 13.94], [8.345, 7.6, 10.798], [5.203, 6.975, 5.723], [8.041, 5.172, 12.606], [8.313, 3.641, 7.692], [6.182, 7.997, 19.252], [7.893, 9.022, 11.404], [0.012, 2.103, 7.717], [10.447, 6.97, 9.287], [4.516, 6.73, 7.163], [3.172, 1.799, 5.843], [5.078, 5.465, 5.098], [3.427, 1.845, 7.454], [1.703, 3.406, 11.53], [10.381, 3.443, 9.592], [3.462, 0.288, 5.287], [4.916, 3.97, 7.41], [5.003, 2.234, 16.459], [6.287, 1.418, 11.392], [9.313, 2.744, 8.585], [3.573, 6.422, 12.59], [0.502, 9.185, 8.025], [10.702, 9.729, 15.572], [5.067, 4.41, 23.179], [2.59, 2.655, 24.936], [5.399, 6.16, 24.99], [10.649, 2.653, 24.991], [2.591, 6.157, 24.937], [8.974, 4.391, 19.324], [10.256, 6.047, 19.657], [3.956, 9.657, 23.463], [7.839, 9.658, 24.935], [6.544, 7.906, 24.565], [1.293, 4.402, 24.566], [5.067, 0.908, 23.18], [2.539, 7.908, 22.978], [1.292, 7.903, 24.565], [1.157, 2.629, 21.01], [8.948, 2.627, 21.258], [1.295, 0.903, 24.566], [9.207, 9.656, 23.463], [0.964, 8.04, 19.204], [6.41, 6.12, 20.998], [10.319, 0.904, 23.178], [0.968, 8.248, 14.098], [7.79, 7.903, 22.978], [4.772, 6.443, 17.298], [2.59, 9.655, 24.936], [7.188, 1.048, 15.524], [7.841, 6.158, 24.938], [8.948, 6.162, 21.272], [1.185, 6.227, 21.054], [7.548, 4.366, 20.782], [7.646, 8.744, 16.172], [10.579, 2.725, 17.435], [2.322, 7.91, 20.919], [2.431, 4.331, 20.828], [3.956, 6.159, 23.464], [6.542, 0.906, 24.566], [5.398, 9.656, 24.99], [7.837, 2.655, 24.935], [4.941, 9.632, 19.821], [10.229, 9.706, 19.849], [10.65, 6.154, 24.988], [2.539, 4.406, 22.98], [6.236, 0.661, 19.091], [9.206, 2.653, 23.464], [9.207, 6.154, 23.463], [5.396, 2.66, 24.992], [8.939, 9.652, 21.356], [3.607, 2.649, 21.314], [6.39, 4.779, 18.891], [10.317, 4.402, 23.18], [8.892, 0.809, 19.307], [3.957, 2.658, 23.463], [7.789, 0.905, 22.979], [1.183, 9.635, 21.202], [6.542, 4.407, 24.567], [10.298, 2.678, 19.548], [7.787, 4.408, 22.98], [6.444, 9.695, 21.168], [2.539, 0.908, 22.978], [10.318, 7.905, 23.176], [7.555, 7.89, 20.846], [8.986, 7.964, 19.366], [3.718, 6.203, 21.288], [7.518, 1.01, 20.846], [3.638, 0.609, 19.292], [5.068, 7.908, 23.177], [10.649, 9.654, 24.99], [2.371, 0.961, 20.842], [0.902, 0.814, 19.292], [4.925, 6.238, 19.566], [3.701, 9.617, 21.387], [9.428, 3.299, 11.788], [6.45, 2.702, 20.735], [6.813, 4.915, 16.97], [4.809, 10.114, 15.517], [10.055, 7.045, 14.447], [3.347, 5.395, 11.337], [9.038, 10.065, 10.951], [3.717, 4.59, 19.245], [0.973, 4.417, 19.345], [5.098, 1.371, 13.836], [4.054, 5.586, 13.905], [10.675, 0.983, 16.565], [4.094, 9.704, 13.552], [8.746, 10.386, 14.622], [-0.402, 4.631, 16.119], [7.697, 7.19, 14.036], [1.833, 8.111, 17.39], [9.087, 7.524, 16.858], [7.317, 10.206, 17.646], [4.749, 2.599, 18.807], [3.229, 5.551, 15.826], [10.518, 6.154, 17.439], [4.98, 8.299, 16.527], [3.656, 7.979, 19.345]]}, "run_times": ["melt and quench of 2 cells with the learned potential PET-MAD, 64 runs (168 atoms): 2,185 to 7,542 s each on 4 vCPUs (AMD EPYC, Intel Xeon).", "r²SCAN relaxation, 117 runs (168 atoms): 182 to 1,627 s each on 16 vCPUs (AMD EPYC, Intel Xeon).", "HSE06 single point, 3 runs (168 atoms): 560 to 1,955 s each on 16 vCPUs (AMD EPYC, Intel Xeon)."]}